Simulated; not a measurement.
{"formula": "La7Ru2Ag2", "space_group": "Cmmm", "property": "optical response and colour of a metal", "method": {"name": "r²SCAN", "program": "dft", "known_error": "In our tests on 21 metals, its reflectance near 633 nm missed the measured one by 4 percentage points in the median, but by 19 to 28 in copper, TiN and AuAl₂, and in an earlier test by 38 in VN."}, "notes": ["The spectrum is that of independent particles, without local fields or spin–orbit coupling. The free electrons' damping isn't calculated, but taken as 0.1 eV. The transitions between bands are smeared by 0.1 eV, and their lifetimes, which would smooth peaks and dips, are left out.", "A reflectance is a flat surface's at normal incidence, and the colour is that of its mirror reflection in daylight. They and ε are means over polarisations. The film is free-standing and has that mean ε, and the sunlight is AM1.5G. The sphere is far smaller than the wavelength, and a value for a range is a mean over photon energy.", "r²SCAN misplaces the f levels of La, so the transitions from or to them are unreliable.", "The lowest plasmon is taken as the first energy at which ε₁ rises through zero with an ε₂ under 2, or under 5 if that zero is sharp. The strongest peak of energy loss can lie far higher. Over 8 eV ε₁ often grazes zero, so the plasmon can be many eV wide, and another zero could have counted. Its energy hasn't been tested against measurement."], "values": {"unscreened_plasma_energy_of_free_electrons_eV": 2.61, "least_unscreened_plasma_energy_over_polarisations_eV": 2.47, "polarisation_of_plasmon_and_onset": "along a", "lowest_plasmon_eV": 10.39, "interband_onset_eV": null, "reflectance_percent": {"450 nm": 49, "550 nm": 53, "633 nm": 51, "650 nm": 51}, "permittivity_at_633_nm": {"ε1": 0.6, "ε2": 18}, "interband_ε2": {"0.5 eV": 70, "0.75 eV": 44, "1 eV": 33, "1.25 eV": 23, "1.5 eV": 18, "2 eV": 18, "3 eV": 14, "5 eV": 6.4}, "colour_CIELAB": {"L*": 77, "a*": -1, "b*": 3, "C*": 3}, "sunlight_absorbed_by_an_opaque_piece_percent": 43, "daylight_through_a_10_nm_film_percent": 26, "width_of_hyperbolic_range_eV": 0.0, "absorption_of_a_small_sphere_in_water_um2_per_um3": {"400 to 700 nm": 17, "700 to 1350 nm": 6.5}, "mean_interband_ε2_from_800_to_2500_nm": 35}, "structure": {"cell": {"a": 8.079, "b": 11.727, "c": 7.165}, "sites": [["La", "2a", 0, 0, 0], ["La", "4l", 0, 0.5, 0.2489], ["La", "8m", 0.25, 0.25, 0.2567], ["Ru", "4i", 0, 0.2993, 0], ["Ag", "4h", 0.1672, 0, 0.5]], "relaxed_in": "r²SCAN", "starting_structure": "a calculated one from the Alexandria database"}, "ground_state": {"method": "r²SCAN", "program": "dft", "energy_above_hull_meV_per_atom": 101, "magnetic_order": "none"}, "notes_on_the_results": {"notes": ["The free electrons' plasma energy is 2.61 eV (2.8 along a, 2.5 along b and 2.5 along c). The plasmon is given for light polarised along a, where the crystal conducts best. With the transitions between bands, the lowest plasmon lies at 10.39 eV, where that polarisation's ε₁ rises through zero and ε₂, with the free electrons' part, is 0.62.", "For light polarised along a, the ε₂ of the transitions between bands is already over 1 at 0.3 eV, the lowest energy that is looked at, so no onset is given. A clear window, in which it stays under 1 just above the plasmon, is looked for only where the plasmon lies under 5 eV.", "At 633 nm, by axis, ε is −1.3 + 20i along a, 2.1 + 18i along b and 0.94 + 17i along c. Depending on the polarisation, it reflects 55% along a, 50% along b and 50% along c, a contrast of 5 points.", "The absorption of a small sphere of it in water has no strong, clear peak between 0.5 and 5 eV, but rises to 81 μm² per μm³ by 5 eV. The sphere's plasmon needs ε₁ near −3.5 and a small ε₂.", "From 1.48 eV to 3.21 eV, ε₁ is negative for one polarisation and positive for another, and that is the widest of several such stretches. But to count as hyperbolic it has to be larger in size than ε₂ in both, and no such range is 0.05 eV wide. Within that stretch it comes nearest at 2.56 eV, where ε is −3.6 + 13i along a, −3.0 + 14i along b and 2.0 + 14i along c."]}, "run_times": {"this_property": ["r²SCAN single point with independent-particle optics (11 atoms, 180 k-points, 45-point k-mesh for the optics, 260 bands, k·p interpolation between the k-points): 3.4 min on 4 vCPUs (Intel Xeon)."]}}